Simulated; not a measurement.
{"formula": "In3GaN4", "space_group": "Cm", "property": "point defect", "of": {"defect": "interstitial N"}, "method": {"name": "r²SCAN supercell at one k-point, searched from several starting structures in PBEsol, relaxed in VASP, given its energies by single points in our DFT code, corrected for its size, and set against HSE06's band edges, with VASP's changes of energy in a larger supercell of 144 atoms", "program": "VASP 6.6.1 for the supercells' structures, with our DFT code for their energies, our DFT code for the band edges and the permittivity, and pydefect 0.10.1 for the correction", "known_error": "This sort of defect wasn't checked systematically, but donors' levels deeper than 0.1 eV were 0.4 eV from measured ones on average, and anion vacancies' 0.6 eV; formation energies were 0.5 eV off for Schottky and Frenkel pairs, nearly all in halides, and a like calculation of neutral oxygen vacancies was 0.8 eV off; those tests had no larger supercell. All those tests but the oxygen vacancies' had VASP's energies for the supercells, and not our DFT code's. The cells weren't relaxed again in our DFT code, which would usually change the energies only slightly."}, "notes": ["Charges from +3 to −3 were calculated, in a supercell of 72 atoms whose images lie 10.3 Å apart. There, at one mean-value k-point, away from Γ, VASP relaxed 83 defect structures with PBEsol, and then, with r²SCAN, the best at each charge that the defect held. A relaxation stops, often at its first step in the second functional, once it is predicted to gain under 4 meV more in the first or 8 meV in the second, and that gain is counted. One that runs out of steps may have up to 50 meV left. The size correction (after Kumagai and Oba) uses a static permittivity of 11.9 to 13.2 by axis, from our DFT code's perturbation theory with r²SCAN. That functional gives this crystal a direct gap of only 0.33 eV, so the permittivity is a rough one, from a coarse k-mesh that avoids the points of high symmetry."], "caution": "Some of these results are doubtful; see the notes after them.", "structure": {"cell": {"a": 12.681, "b": 3.449, "c": 5.992, "beta": 117.93}, "sites": [["In", "2a", 0, 0, 0], ["In", "2a", 0.2441, 0, 0.9068], ["In", "2a", 0.4888, 0, 0.4893], ["Ga", "2a", 0.7457, 0, 0.4176], ["N", "2a", 0.1947, 0, 0.2137], ["N", "2a", 0.4337, 0, 0.0975], ["N", "2a", 0.6827, 0, 0.6624], ["N", "2a", 0.9213, 0, 0.5933]], "relaxed_in": "r²SCAN", "starting_structure": "an ordered model of a disordered alloy, made by putting other elements into a structure from the Materials Project or the Crystallography Open Database and relaxing it with the learned potential PET-OMat"}, "values": {"host_band_gap_eV": 1.01, "stable_charges": [2, 1], "further_charges_may_be_stable": true, "transition_levels": [{"charges": "+2/+1", "above_valence_band_eV": null, "below_conduction_band_eV": null}], "formation_energy_with_fermi_level_at_valence_band_top_eV": {"+3": 1.54, "+2": 0.7, "+1": null}, "formation_energy_with_fermi_level_in_mid_gap_eV": 1.71, "growth_for_these_energies": {"chemical_potentials_from_elements_at_0_K_eV": {"N": -0.2}, "in_equilibrium_with": ["the phases into which the crystal would decompose, in its place", "elemental In", "solid GaN from the Materials Project"]}, "unpaired_electrons": {"+2": 1}}, "ground_state": {"method": "r²SCAN", "program": "our DFT code", "energy_above_hull_meV_per_atom": 47, "magnetic_order": "none"}, "notes_on_the_results": {"notes": ["Aligned by the mean electrostatic potential, HSE06's valence-band top lies 0.49 eV below r²SCAN's, and its conduction-band bottom 0.18 eV above r²SCAN's, whose gap is 0.34 eV with the supercell's settings. Unless it is said below, a deep level stays put while those edges move, so its depth changes by that edge's shift.", "The formation energies and levels are from single points in our DFT code with r²SCAN, at the same k-point, on the structures that VASP relaxed: the perfect cell's and the defect's at charges of +3, +2, +1, 0, −1, −2 and −3. The elements' energies are our DFT code's too, as the chemical potentials are. The structures, the spins, the orbitals that decide which states count, the band masses and the changes in the larger supercell are VASP's. So are r²SCAN's own gap and band edges above.", "With r²SCAN, VASP also relaxed the states that are stable or nearly so in a larger supercell, of 144 atoms whose images lie 13.2 Å apart, and corrected them likewise. That changed their energies by −0.16 eV at +2, −0.09 eV at +1 and −0.08 eV at 0. The results include those changes, while the structures and any other state's energy are the first cell's. Counting from the valence-band top, the first cell alone gave (+2/+1) not settled; (+1/0) not settled. A still larger cell might move the formation energy by up to as much again, either way.", "The level (+2/+1) isn't given: a further electron may well be held like the one before it, but this method can't show how deeply. It isn't known whether the defect can turn negative.", "At a charge of +2, with one unpaired electron and 76% of the atoms' spin on two N, it has 1 N at 1.21 Å.", "By these energies the crystal can't form from N₂ at 1000 K and 1 bar (−1.03 eV for N), so, of the growths that its competing phases allow, the one that needs the least of that gas is taken, whether or not it is the best. These energies put the crystal 47 meV per atom above its competing phases of other formulas, so it is taken as level with them, which narrows the chemical potentials' range or fixes them. From its element at 0 K, whatever else that would form, it costs 0.20 eV less.", "Not every starting structure settled in the search for a distortion that traps an electron at a charge of +1, so a lower state at a charge of 0 may have been missed.", "These further numbers aren't settled. By r²SCAN's own states, at +3, +2, +1, 0, −1, −2 and −3, the metastable (+1/0) lies 0.01 eV below the conduction-band bottom, and (+2/+1) lies 0.09 eV inside the conduction band. At a charge of 0 the search for a trapped electron found one that is bound by 0.07 eV, but its level reached the gap's other edge, where this method can't follow it. The distortion that traps the electron costs 0.19 eV, so that its light would peak at 0.75 eV.", "Whether a charge more negative than +1 is stable isn't known, since that turns on an energy that this method can't give.", "These numbers aren't settled, and are only for information. With the Fermi level at the valence-band top, the formation energy came out at 1.68 eV or less at a charge of +1, 2.68 eV or less at 0, 5.10 eV at −1, 8.76 eV at −2 and 11.06 eV at −3. A bound isn't a run's energy, but that of the next charge with a weakly bound carrier added.", "The size correction reaches 1.5 eV in the first supercell, so the energy at a charge of +3 is less sure. Each charge's spin was chosen in PBEsol, at a k-point that splits degenerate levels, so a higher one may be the true one. Only its likeliest places were calculated, so a lower one may have been missed. Only the nearest neighbours are listed, so longer bonds may be left out.", "The remaining notes are on the crystal's structure and ground state.", "Another structure of this formula, one from the Materials Project in space group P6_3mc, lies 26 meV per atom below the crystal.", "In r²SCAN, a gap as narrow as this crystal's is often half the real one, or less."]}, "run_times": {"this_property": ["Our DFT code, r²SCAN single point, 9 runs: from 6 s (8 atoms, 80 k-points) to 2.1 min (73 atoms, 1 k-point, spin-polarised, charged cell) on 4 vCPUs (Intel Xeon), summing to 10 min.", "Our DFT code, HSE06 single point with band energies (8 atoms, 135 k-points, bands at 1 k-point): 65 s on 16 vCPUs (AMD EPYC).", "Our DFT code, r²SCAN single point with band energies (8 atoms, 225 k-points, bands at 4 k-points): 16 s on 4 vCPUs (Intel Xeon).", "Our DFT code, r²SCAN DFPT permittivity and Born charges with their ground state (8 atoms, 80 k-points): 64 s on 16 vCPUs (AMD EPYC).", "Our DFT code, r²SCAN DFPT Γ-point phonons with their ground state (8 atoms, 80 k-points): 5.4 min on 16 vCPUs (AMD EPYC).", "pydefect, finite-size charge corrections, 94 runs: 2 to 3 s each on 4 vCPUs, summing to 3.5 min.", "Its runs, timed or not, include those on the perfect crystal, and any on an element, but not those behind its hull of competing phases."]}}